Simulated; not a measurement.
{"formula": "PbZrO3", "space_group": "Pbam", "property": "point defect", "of": {"defect": "Pb on Zr's site"}, "method": {"name": "HSE06 supercell at one k-point, with the atoms relaxed from where r²SCAN left them after a search in PBEsol, and corrected for its size, with r²SCAN's changes of energy in a larger supercell of 160 atoms", "program": "VASP 6.6.1, with our DFT code for the band gap and the permittivities, and pydefect 0.10.1 for the correction", "known_error": "This sort of defect wasn't checked systematically, but donors' levels deeper than 0.1 eV were 0.3 eV from measured ones on average, and anion vacancies' 0.5 eV; those tests had no larger supercell and no relaxation in the hybrid."}, "notes": ["Charges from +2 to −4 were calculated, in a supercell of 80 atoms whose images lie 10.1 Å apart. There, at one mean-value k-point, away from Γ, VASP relaxed 65 defect structures with PBEsol, and then, with r²SCAN, the best at each charge that the defect held. A relaxation stops, often at its first step in the second functional, once it is predicted to gain under 4 meV more in the first or 8 meV in the second, and that gain is counted. One that runs out of steps may have up to 50 meV left. The size correction (after Kumagai and Oba) uses a static permittivity of 45 to 153 by axis.", "An electron that might trap itself beside it wasn't sought.", "The remaining notes are on the crystal's structure and ground state.", "The gap in r²SCAN is typically 20 to 30% too narrow, by our tests.", "With spin–orbit coupling a gap in r²SCAN is usually too narrow, so it needn't be nearer the real one than the gap without."], "caution": "Some of these results are doubtful; see the notes after them.", "structure": {"cell": {"a": 5.917, "b": 11.825, "c": 8.221}, "sites": [["Pb", "4g", 0.2027, 0.1302, 0], ["Pb", "4h", 0.1936, 0.1243, 0.5], ["Zr", "8i", 0.2397, 0.3762, 0.2504], ["O", "4e", 0, 0, 0.2964], ["O", "4f", 0, 0.5, 0.269], ["O", "4g", 0.1987, 0.9031, 0], ["O", "4h", 0.2233, 0.8444, 0.5], ["O", "8i", 0.0328, 0.2383, 0.2205]], "relaxed_in": "r²SCAN", "starting_structure": "a measured one from the Crystallography Open Database"}, "values": {"stable_charges": null, "transition_levels": null}, "ground_state": {"method": "r²SCAN", "program": "our DFT code", "energy_above_hull_meV_per_atom": 34, "magnetic_order": "none"}, "notes_on_the_results": {"notes": ["VASP then relaxed the perfect cell and eight of the defect's structures in HSE06, on the same lattice. The perfect cell's atoms moved by up to 0.04 Å, which gained 0.04 eV, and the defect's structures were given the same moves beforehand. The valence-band top is the perfect cell's highest level, moved by r²SCAN's step from its k-point to the true top. The gap of 3.89 eV is HSE06's by our DFT code on r²SCAN's structure, plus the 0.03 eV by which relaxing widened it at the cell's k-point. These values leave out spin–orbit coupling, which narrows the ground state's gap by 0.29 eV.", "With r²SCAN, VASP also relaxed the states that are stable or nearly so in a larger supercell, of 160 atoms whose images lie 14.4 Å apart, and corrected them likewise. That changed their energies by +0.02 eV at +1, −0.01 eV at 0, −0.08 eV at −1, −0.19 eV at −2, −0.18 eV at −3 and +0.17 eV at −4. HSE06 wasn't run in that cell, and its energies at those charges are given the same changes.", "Its levels in HSE06 aren't settled, since the study in r²SCAN, with self-interaction taken out, traps a hole on it, and the hybrid binds it less than that study does, and by under 0.6 eV if at all, starting from a structure from that study.", "Counting from the valence-band top, the study from r²SCAN's energies, in HSE06's gap of 3.86 eV on r²SCAN's structure, has (+1/0) at 0.33 eV; (0/−2) at 2.00 eV. That study's energy at a charge of +1 isn't plain r²SCAN's, whose self-interaction tends to spread a carrier. The trapped hole's energy is taken from its orbital, as calculated in the same structure without that carrier. Not all of that study's levels are settled.", "These further numbers aren't settled. By HSE06's own states, at +2, +1, 0, −1, −2, −3 and −4, (+1/0) lies 0.18 eV above the valence-band top, and (0/−2) lies 1.83 eV below the conduction-band bottom.", "The remaining notes are on the crystal's structure and ground state.", "The ground state's band edges weren't searched for again with spin–orbit coupling, so its gap with that may be too wide."]}, "run_times": {"this_property": ["Our DFT code, r²SCAN single point (40 atoms, 16 k-points): 17 s on 4 vCPUs (AMD EPYC).", "Our DFT code, HSE06 single point with band energies (40 atoms, 18 k-points, bands at 5 k-points): 3.3 min on 32 vCPUs (AMD EPYC).", "Our DFT code, r²SCAN single point with band energies (40 atoms, 32 k-points, bands at 4 k-points): 9 s on 16 vCPUs (AMD EPYC).", "Our DFT code, r²SCAN DFPT Γ-point phonons, permittivity and Born charges with their ground state (40 atoms, 16 k-points, further k-points of its own for the field's response): 2.6 min on 16 vCPUs (AMD EPYC).", "Our DFT code, r²SCAN DFPT Γ-point phonons with their ground state (40 atoms, 72 k-points): 5.9 min on 16 vCPUs (AMD EPYC).", "pydefect, finite-size charge corrections, 86 runs: 2 to 7 s each on 4 vCPUs (AMD EPYC), summing to 4.2 min.", "Its runs, timed or not, include those on the perfect crystal, and the semilocal search for the defect's structures."]}}